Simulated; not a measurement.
{"formula": "BaPa2S6", "space_group": "P-31m", "property": "spin–orbit splittings at the band edges", "method": {"name": "r²SCAN with spin–orbit coupling", "program": "dft", "known_error": "In our tests on 11 semiconductors with no atom heavier than tellurium, r²SCAN's split-off energies were typically 5% under the measured ones (in Carrier and Wei, arXiv:cond-mat/0403409), while its gaps are usually too narrow, and its spin splittings have had only one test against measurement (Sakano et al., arXiv:1205.3005)."}, "notes": ["The bands, and so the gap, were made self-consistent with spin–orbit coupling, with no atom moved.", "The crystal has an inversion, which with time reversal keeps every level twofold, so no band's spins are split.", "Coordinates of k are in the reciprocal axes of the conventional cell.", "The remaining notes are on the crystal's structure and ground state.", "Few compounds of Pa have been made, so a missing competing phase is likelier than usual.", "The gap in r²SCAN+rVV10 is typically 20 to 30% too narrow, by our tests.", "With spin–orbit coupling a gap in r²SCAN+rVV10 is usually too narrow, so it needn't be nearer the real one than the gap without."], "caution": "The crystal's structure or ground state is in some doubt; see the notes after the results.", "values": {"r²SCAN_gap_without_the_coupling_eV": 2.05, "r²SCAN_gap_with_the_coupling_eV": 1.89, "valence_top_at": "Γ", "conduction_bottom_at": "near k = (0.08, 0.08, 0.5)", "valence_spin_splitting_meV": 0, "valence_spin_splitting_coefficient_α_eV_Å": 0, "conduction_spin_splitting_meV": 0, "conduction_spin_splitting_coefficient_α_eV_Å": 0}, "structure": {"cell": {"a": 7.009, "c": 6.358}, "sites": [["Ba", "1a", 0, 0, 0], ["Pa", "2d", "1/3", "2/3", 0.5], ["S", "6k", 0.38, 0, 0.2692]], "relaxed_in": "r²SCAN+rVV10", "starting_structure": "a calculated one from the Open Quantum Materials Database"}, "ground_state": {"method": "r²SCAN+rVV10", "program": "dft", "energy_above_hull_meV_per_atom": 18, "magnetic_order": "none"}, "notes_on_the_results": {"notes": ["Without the coupling, neither edge is a threefold level that lies clear of the other bands, so no split-off energy is given.", "The remaining notes are on the crystal's structure and ground state.", "Another structure of this formula, one built by analogy with a form of Pa₂SnS₆, in space group C2/c, lies 15 meV per atom below the crystal."]}, "run_times": {"this_property": ["r²SCAN single point, 2 runs (9 atoms): 11 s (4×4×4 k-mesh) and 16 s (150 k-points) on 4 vCPUs (Intel Xeon).", "r²SCAN single point with band energies, 2 runs (9 atoms, 4×4×4 k-mesh): 10 s (bands at 12 k-points) and 22 s (bands at 48 k-points) on 4 vCPUs (Intel Xeon).", "r²SCAN+SOC single point with band energies (9 atoms, 4×4×4 k-mesh, with a search for the band edges over many further k-points): 5 s on 16 vCPUs (AMD EPYC).", "Together these used 5.3 vCPU-minutes."]}}